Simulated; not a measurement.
{"material": "amorphous Zn₅₅In₃₇Sn₈ oxide", "family": "amorphous oxide semiconductors", "design": {"base": "Zn", "second": "Sn", "second_percent": 8, "third": "In", "third_percent": 37, "fourth": null, "fourth_percent": 0}, "nominal_atomic_percent": {"In": 16.34, "O": 55.85, "Sn": 3.53, "Zn": 24.28}, "method": "One cell of this glass, which learned potentials quenched from the melt and DFT then relaxed. One cell's values scatter about the glass's. Springs kept the hot anions from pairing. So fast a quench leaves more disorder than a real glass has, and the composition may really crystallise or unmix. VASP then calculated the cells in r²SCAN+rVV10 at one k-point, without spin. A cell counts as relaxed if no force is over 0.15 eV/Å. A learned potential proposes how the ions follow a strain or a field, and directions in which it slides are pinned. That can leave one cell's modulus a fifth too high. The moduli are Voigt's averages, an upper bound. Neighbours are counted within 1.32 times the cation's usual distance to its three nearest anions, and their means are over the cations. The mean bond length averages each kind of bond's median. The formation energy is from the elements' crystals and molecules, whose runs had their own cutoff and k-meshes, with no correction. The electrons' responses are plain r²SCAN's. ε∞ is from our DFT code, by perturbation theory on a 3×3×3 mesh, with the cells as VASP had relaxed them. The ions' part of κ is VASP's, with Born charges from a finite field at one k-point. The spectrum is VASP's, of independent electrons on a 3×3×3 mesh, with the empty bands raised by HSE06's shift. Tauc's line is fitted where α is 30,000 to 200,000 per cm, and no gap is given where it ends well below the cells' lowest transitions. The index is at 633 nm, from our DFT code's ε∞, with that spectrum's dispersion.", "check_against_measurements": {"summary": "Against measurements on dense films and bulk glasses of oxides and oxynitrides, this method's mean error, and its root-mean-square error in a change, were: density 1% low and 5% (45 cases); Young's modulus 18% low and 21% (29 cases); index 1% high and 3% (34 cases); dielectric constant κ 3% low and 37% (76 cases); Tauc gap 13% low and 23% (31 cases, and 1 with no value). Over amorphous materials of all sorts, they were 1% high and 2% for 50 bond lengths, and 1% high and 13% for 53 coordination numbers. No formation energy or thermal conductivity was compared. Those cases had ε∞ from VASP's finite field at one k-point, so the index and κ with our DFT code's ε∞ haven't been compared with measurements.", "properties": {"density": {"bar": "met", "least_change_taken_as_resolved": "12%"}, "Young's modulus": {"bar": "missed, with an error in a change of 21% (23% among films), against a bar of 11% and 64% for predicting no change", "least_change_taken_as_resolved": "26%"}, "refractive index": {"bar": "missed, with an error in a change of 4.1% among films, against a bar of 3.5% and 19% for predicting no change", "least_change_taken_as_resolved": "7%"}, "dielectric constant κ": {"bar": "missed, with an error in a change of 37% (45% among films), against a bar of 15% and 90% for predicting no change", "least_change_taken_as_resolved": "57%"}, "mean bond length": {"bar": "missed, with an error in a change of 2.7% among films, against a bar of 2% and 22% for predicting no change", "least_change_taken_as_resolved": "4%"}, "mean coordination number": {"bar": "missed, with an error in a change of 13% (15% among films), against a bar of 10% and 69% for predicting no change", "least_change_taken_as_resolved": "17%"}}}, "atoms_in_the_cell": {"In": 16, "O": 54, "Sn": 3, "Zn": 24}, "density_g_per_cm3": 6.107, "youngs_modulus_gpa": 106.632, "mean_coordination": 4.791, "mean_bond_length_angstrom": 2.062, "formation_energy_ev_per_atom": -1.648, "static_dielectric_constant": 13.877, "refractive_index": 2.226, "bulk_modulus_gpa": 116.494, "shear_modulus_gpa": 39.568, "electronic_dielectric_constant": 4.461, "hse06_gap_between_levels_at_gamma_ev": 1.807, "failures": [], "structure_from_the_learned_potential": {"cubic_cell_side_angstrom": 10.816, "positions_angstrom": {"In": [[9.459, 6.148, 8.643], [6.653, 2.522, 0.772], [6.281, 9.589, 5.555], [1.378, 0.838, 9.38], [4.045, 4.618, 2.452], [9.637, 3.363, 0.086], [0.657, 7.287, 6.574], [6.38, 8.477, 9.235], [4.237, 1.391, 3.701], [9.471, 9.309, 7.468], [0.352, 4.288, 3.073], [3.807, 0.127, 0.572], [6.239, 9.926, 1.892], [3.213, 8.107, 3.601], [9.116, 10.278, 10.696], [6.975, 3.575, 8.334]], "O": [[9.25, 7.263, 6.64], [8.418, 1.451, 10.546], [10.345, 10.752, 8.868], [2.389, 0.621, 4.936], [2.805, 4.742, 9.634], [3.884, 8.981, 5.334], [5.639, 3.38, 6.728], [7.408, 6.392, 1.543], [4.662, 3.421, 3.951], [0.502, 9.36, 6.06], [5.678, 2.235, 9.721], [1.427, 8.971, 2.913], [5.644, 5.096, 8.903], [8.223, 10.502, 1.96], [1.625, 3.517, 4.594], [4.397, 6.638, 2.699], [7.94, 9.799, 8.952], [8.387, 10.07, 5.737], [5.808, 8.498, 7.248], [10.773, 2.642, 1.738], [4.007, 5.724, 6.215], [0.065, 6.058, 1.977], [8.797, 4.392, 7.692], [7.697, 1.612, 7.672], [5.725, 10.184, 10.535], [0.005, 7.845, 8.577], [2.639, 0.975, 2.336], [7.816, 6.944, 9.606], [8.021, 2.191, 4.603], [0.635, 5.253, 7.024], [5.402, 1.111, 1.891], [8.175, 3.135, 2.033], [6.928, 5.551, 4.45], [10.643, 5.096, 10.088], [7.759, 4.101, 10.337], [2.575, 3.458, 7.242], [2.296, 0.673, 7.521], [5.433, 0.602, 5.184], [2.06, 9.981, 10.468], [2.15, 7.358, 0.249], [0.16, 2.557, 9.33], [1.726, 6.799, 4.711], [5.277, 4.262, 0.831], [9.267, 7.71, 3.581], [9.655, 4.779, 4.471], [10.186, 0.355, 3.716], [2.614, 8.264, 7.611], [2.87, 1.843, 10.544], [10.019, 8.641, 0.686], [2.162, 4.302, 1.759], [4.177, 9.275, 1.946], [5.283, 7.291, 10.502], [10.556, 2.106, 6.443], [6.534, 8.756, 3.656]], "Sn": [[2.397, 9.883, 6.363], [1.72, 2.147, 6.103], [6.535, 5.711, 10.648]], "Zn": [[8.613, 6.496, 5.001], [9.309, 0.993, 5.399], [1.832, 2.416, 1.284], [6.825, 0.697, 9.244], [0.329, 7.362, 3.455], [6.417, 6.886, 3.103], [1.204, 0.085, 3.338], [5.454, 4.661, 5.35], [4.078, 4.6, 7.895], [9.004, 1.505, 2.66], [3.923, 7.625, 0.865], [1.194, 4.189, 8.693], [1.746, 8.235, 9.366], [2.237, 5.036, 5.706], [7.927, 3.962, 3.779], [1.436, 5.563, 0.327], [1.058, 8.822, 1.006], [4.268, 7.476, 6.827], [9.2, 7.07, 1.536], [8.949, 9.574, 3.668], [9.974, 4.084, 6.239], [6.628, 1.933, 5.925], [9.536, 1.714, 8.26], [4.094, 3.391, 10.129]]}}, "structure_relaxed_by_dft": {"cubic_cell_side_angstrom": 10.795, "positions_angstrom": {"In": [[9.436, 6.135, 8.619], [6.643, 2.504, 0.76], [6.267, 9.568, 5.551], [1.377, 0.839, 9.364], [4.038, 4.611, 2.447], [9.62, 3.364, 0.09], [0.667, 7.269, 6.563], [6.368, 8.456, 9.23], [4.217, 1.391, 3.696], [9.457, 9.288, 7.454], [0.351, 4.276, 3.071], [3.798, 0.128, 0.575], [6.23, 9.915, 1.898], [3.206, 8.096, 3.598], [9.102, 10.267, 10.671], [6.956, 3.561, 8.314]], "O": [[9.232, 7.253, 6.629], [8.416, 1.46, 10.503], [10.334, 10.725, 8.844], [2.393, 0.607, 4.925], [2.801, 4.75, 9.609], [3.894, 8.96, 5.328], [5.618, 3.36, 6.717], [7.391, 6.364, 1.547], [4.654, 3.413, 3.947], [0.504, 9.343, 6.048], [5.658, 2.228, 9.691], [1.421, 8.953, 2.917], [5.637, 5.101, 8.877], [8.207, 10.494, 1.944], [1.622, 3.488, 4.577], [4.384, 6.627, 2.705], [7.927, 9.775, 8.932], [8.367, 10.044, 5.724], [5.802, 8.487, 7.245], [10.749, 2.629, 1.737], [4.0, 5.711, 6.186], [0.053, 6.036, 1.971], [8.766, 4.386, 7.666], [7.679, 1.6, 7.643], [5.706, 10.165, 10.51], [0.01, 7.825, 8.565], [2.632, 0.971, 2.322], [7.809, 6.934, 9.602], [8.014, 2.192, 4.575], [0.632, 5.237, 7.007], [5.392, 1.117, 1.889], [8.16, 3.144, 2.015], [6.915, 5.546, 4.447], [10.614, 5.091, 10.072], [7.742, 4.089, 10.304], [2.578, 3.448, 7.227], [2.319, 0.666, 7.518], [5.423, 0.596, 5.161], [2.059, 9.964, 10.452], [2.137, 7.35, 0.264], [0.166, 2.556, 9.321], [1.724, 6.78, 4.698], [5.271, 4.247, 0.833], [9.239, 7.692, 3.568], [9.638, 4.764, 4.458], [10.162, 0.355, 3.712], [2.617, 8.235, 7.599], [2.871, 1.844, 10.519], [9.992, 8.628, 0.678], [2.153, 4.3, 1.76], [4.174, 9.266, 1.957], [5.279, 7.277, 10.502], [10.54, 2.088, 6.444], [6.54, 8.748, 3.652]], "Sn": [[2.402, 9.858, 6.358], [1.723, 2.128, 6.093], [6.523, 5.694, 10.631]], "Zn": [[8.602, 6.484, 4.993], [9.287, 0.99, 5.399], [1.829, 2.418, 1.273], [6.784, 0.676, 9.199], [0.322, 7.349, 3.444], [6.399, 6.881, 3.099], [1.196, 0.091, 3.326], [5.448, 4.647, 5.342], [4.065, 4.601, 7.88], [8.981, 1.507, 2.655], [3.908, 7.614, 0.871], [1.187, 4.187, 8.675], [1.746, 8.213, 9.355], [2.237, 5.014, 5.682], [7.905, 3.967, 3.755], [1.412, 5.566, 0.341], [1.048, 8.828, 1.011], [4.271, 7.456, 6.805], [9.179, 7.057, 1.526], [8.915, 9.554, 3.672], [9.95, 4.053, 6.223], [6.617, 1.928, 5.896], [9.505, 1.706, 8.267], [4.082, 3.393, 10.107]]}}, "run_times": ["r²SCAN response to a field in our DFT code, 4 runs (97 to 100 atoms): 27 to 33 s each on one H100."]}